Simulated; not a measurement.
{"formula": "BaAuAl2", "space_group": "R-3m", "property": "magnetic ground state among collinear orders", "method": {"name": "r²SCAN", "program": "dft", "known_error": "On metals with no moment on V to Ni or in an f shell in our tests, it told rightly whether a magnet has a net moment or is an antiferromagnet in 4 of 7, gave moments to 7 of 18 that have no magnetic order, and made weak magnets' moments several times too large. Its competing phases and elements may have used any of our builds. Put on one zero, their energies agreed within 0.13 meV per atom in nine of ten, but about one magnetic run in fifty ended in another state."}, "notes": ["The moments are spins alone, and a site's is that within a sphere whose radius is about 0.4 of its atom's shortest bond.", "The values with spin–orbit coupling rest on a further run, with no atom moved and the spins started along c. All the others leave it out."], "caution": "Some of these results are doubtful; see the notes after them.", "structure": {"cell": {"a": 4.407, "c": 18.645}, "sites": [["Ba", "3a", 0, 0, 0], ["Au", "3b", 0, 0, 0.5], ["Al", "6c", 0, 0, 0.1988]], "relaxed_in": "r²SCAN", "starting_structure": "a calculated one from the Alexandria database"}, "values": {"magnetic_order": "ferromagnetic", "kind_of_order_is_decided_in_this_method": true, "net_moment_μB_per_formula_unit": 0.83, "magnetisation_T": 0.092, "site_moments_μB": {"Ba": 0.14, "Au": 0.05, "Al": 0.07}, "spin_polarisation_at_fermi_level_percent": -8, "with_spin_orbit": {"net_spin_moment_μB_per_formula_unit": 0.85}, "without_it_on_the_same_k_points": {"net_spin_moment_μB_per_formula_unit": 0.85}, "list_of_orders": [{"order": "parallel spins", "energy_meV_per_magnetic_atom": 0}, {"order": "no moments", "energy_meV_per_magnetic_atom": 11.6}]}, "ground_state": {"method": "r²SCAN", "program": "dft", "energy_above_hull_meV_per_atom": 53}, "notes_on_the_results": {"notes": ["By their coarse meshes of k-points, the list's energies can be several meV off.", "The polarisation is averaged over about 0.1 eV, and is negative since it favours the minority spin.", "Another structure of this formula, one from Alexandria in space group Cmcm, lies 52 meV per atom below the crystal.", "DFT often gives a metal weak moments that the real one lacks, so this one's may not be real.", "This is the lowest state found from five collinear starts. The list's distances and energies, per Ba or Al atom, are from rougher runs with fewer k-points, on the structure relaxed from parallel spins. With the two compared states relaxed and with the full k-points, the best other state lies 11.3 meV per Ba or Al atom higher."]}}